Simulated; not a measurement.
{"formula": "CsSbF4", "space_group": "Pbam", "property": "doping limits", "method": {"name": "r²SCAN supercells of the charged native defects, at one k-point, corrected for their size, and set against HSE06's band edges", "program": "VASP 6.6.1, with our DFT code for the band edges and the permittivity, and pydefect 0.10.1 for the correction", "known_error": "Where two crystals' limits differed by 0.75 eV or more, the one with the lower value had reached the higher measured carrier density in 26 of 26 p-type pairs, mostly against three oxides, and 36 of 47 n-type ones, and in wide gaps the limits can be too hopeful by 0.7 eV or more."}, "notes": ["The limits are from vacancies of Cs, Sb and F; interstitial Cs, Sb and F; the antisites F on Cs, F on Sb, Cs on F, Sb on F, Sb on Cs and Cs on Sb. Of the sites of F, only three were calculated. Net charges are in brackets, with any spin. With its electrons paired, each is taken at its usual charges, or, if it has none, at growing charges of both signs, up to one that is too great for it, and beyond 4 only as far as its ions' full charges lead. Unpaired electrons are tried where one of those states has a level for them. A listed state needn't be the defect's stable one anywhere in the gap, and at a high charge may include carriers that the host traps beside it. The supercell has 96 atoms, and its images lie 11.5 Å apart. There, at one mean-value k-point, away from Γ, VASP relaxed 116 defect structures with PBEsol, and then, with r²SCAN, each defect's best at each charge that it held. A relaxation stops, often at its first step in the second functional, once it is predicted to gain under 4 meV more in the first or 8 meV in the second, and that gain is counted. One that runs out of steps may have up to 50 meV left. The size correction (after Kumagai and Oba) uses a static permittivity of 7.0 to 15.1 by axis.", "A limit is the Fermi level at which the first of these native defects costs nothing, and says nothing of whether a dopant dissolves or is shallow. The growth may be as rich in F as the element is at 0 K, and isn't limited by the hot gas.", "The remaining notes are on the crystal's structure and ground state.", "The gap of a halide in r²SCAN is typically 25 to 35% too narrow, by our tests."], "values": {"host_band_gap_eV": 5.84, "p_type_limit_above_valence_band_eV": null, "n_type_limit_below_conduction_band_eV": null, "growth_for_these_limits": "the best for each doping", "are_only_lower_bounds": true}, "structure": {"cell": {"a": 9.619, "b": 15.702, "c": 6.342}, "sites": [["Cs", "4g", 0.0914, 0.1155, 0], ["Cs", "4h", 0.1384, 0.7624, 0.5], ["Sb", "4g", 0.0292, 0.3712, 0], ["Sb", "4h", 0.2129, 0.499, 0.5], ["F", "4g", 0.112, 0.7182, 0], ["F", "4h", 0.1627, 0.0966, 0.5], ["F", "8i", 0.1106, 0.2949, 0.2236], ["F", "8i", 0.1237, 0.5857, 0.2442], ["F", "8i", 0.1596, 0.9524, 0.2796]], "relaxed_in": "r²SCAN", "starting_structure": "a measured one from the Crystallography Open Database"}, "ground_state": {"method": "r²SCAN", "program": "our DFT code", "energy_above_hull_meV_per_atom": 0, "magnetic_order": "none"}, "notes_on_the_results": {"notes": ["Aligned by the mean electrostatic potential, HSE06's valence-band top lies 0.54 eV below r²SCAN's, and its conduction-band bottom 0.23 eV above r²SCAN's, whose gap is 5.07 eV with the supercell's settings. These values leave out spin–orbit coupling, which narrows the ground state's gap by 0.06 eV. HSE06 can make a gap this wide too narrow, and both limits too hopeful. In our tests the limits were up to 0.7 eV too hopeful in main-group oxides and nitrides, and the gaps fell shortest in salts, while those of titanates and a tantalate were about right. The chemical potentials are bounded by the crystal's competing phases, calculated in our DFT code with r²SCAN at 0 K. Any lower form of its own formula is ignored.", "p-type limit: not settled, since a calculation gave no energy for interstitial F (+) and interstitial Sb (3+) and the whole cell rearranged around one form of Sb on Cs (4+), which might pin first. The structures that did settle put it at 1.84 eV or more, counted from the valence-band top into the gap. With the Fermi level at that value, the F vacancy (+) costs nothing. This is with chemical potentials, counted from the elements at 0 K, of −3.26 eV for Cs, −1.34 eV for Sb and −2.97 eV for F, in equilibrium with solid Cs₂SbF₅ from the Materials Project and solid CsSbF₆ from the Materials Project.", "In that growth, with the Fermi level at the valence-band top, the formation energies, in the order in which the donors would pin it, are −1.84 eV for the F vacancy (+), −2.83 eV for Sb on Cs (2+), −5.02 eV for Sb on F (4+), −2.38 eV for Cs on F (2+), −2.76 eV for Sb on Cs (4+), −1.61 eV for Sb on F (3+, spin 1/2), −0.27 eV for Sb on F (2+), −0.09 eV for interstitial Cs (+), 1.20 eV for Sb on Cs (+, spin 1/2), 1.25 eV for Cs on F (+, spin 1/2) and 2.54 eV for Sb on F (+, spin 1/2). Where a defect costs more at a greater charge, by these energies it never takes that charge with the Fermi level in the gap. For interstitial Sb (5+), F on Cs (2+) and a lower form of Sb on F (4+) there is only a rough estimate from PBEsol, by which each would pin the Fermi level later. Around the F vacancy (+), its nearest Sb (at first 1.95 Å away) moves about 0.35 Å outwards.", "n-type limit: not settled, since the whole cell rearranged around F on Sb (4−), which might pin first. The structures that did settle put it at 2.05 eV or more, counted from the conduction-band bottom into the gap. With the Fermi level at that value, F on Cs (2−) costs nothing. This is with chemical potentials, counted from the elements at 0 K, of −2.81 eV for Cs, 0.00 eV for Sb and −3.42 eV for F, in equilibrium with elemental Sb and solid Cs₂SbF₅ from the Materials Project.", "In that growth, with the Fermi level at the conduction-band bottom, the formation energies, in the order in which the acceptors would pin it, are −4.11 eV for F on Cs (2−), −1.98 eV for the Cs vacancy (−), −1.93 eV for interstitial F (−), −5.20 eV for the Sb vacancy (3−), −3.32 eV for Cs on Sb (2−), −1.63 eV for the Sb vacancy (2−, spin 1/2), −2.22 eV for Sb on F (3−, spin 1/2), −0.44 eV for the F vacancy (−), −0.86 eV for Sb on F (2−), −0.80 eV for F on Sb (2−), 0.56 eV for Cs on Sb (−, spin 1/2) and 1.32 eV for Sb on F (−, spin 1/2). For F on Cs (4−), F on Sb (−), F on Sb (3−) and Cs on F (2−) there is only a rough estimate from PBEsol, by which each would pin the Fermi level later. F on Cs (2−) has 1 Sb at 1.94 Å and 3 F at 2.53 to 2.71 Å, where Cs had 12 F at 3.03 to 3.65 Å (of which 9 F are now 3.58 to 5.12 Å away), and lies 1.8 Å off the site, and 3 F atoms have moved 0.6 to 0.8 Å off their sites.", "Interstitial Sb (4+), Cs on F (4+), Cs on F (3+), Sb on Cs (5+) and Sb on Cs (3+) are left out, since each doesn't hold that charge here, and takes electrons from the valence band or from distant atoms. Cs on F (4−) and Sb on F (4−) are left out, since each doesn't hold that charge here, and gives electrons to the conduction band or to distant atoms. F on Cs (4+), F on Sb (2+) and F on Sb (4+) are left out, since each gave no energy, so a limit may in truth lie deeper in the gap. Whether a defect holds a charge was tested only in PBEsol or r²SCAN, so a state that is left out might be held with the Fermi level between r²SCAN's band edge and HSE06's. One of the runs for each of F on Cs (2+), F on Cs (4−), F on Sb (2−) and F on Sb (4−) gave no usable energy, so a cheaper form may have been missed. A hole or an electron in a wide orbital that is made of a band's own states is taken to move with that band's edge from r²SCAN to HSE06. The formation energies above include that change, which is 1.08 eV for Sb on Cs (4+)."]}, "run_times": {"this_property": ["Our DFT code, r²SCAN single point (48 atoms, 12 k-points): 34 s on 4 vCPUs (Intel Xeon).", "Our DFT code, HSE06 single point with band energies (48 atoms, 6 k-points, bands at 3 k-points): 5.5 min on 32 vCPUs (Intel Xeon).", "Our DFT code, r²SCAN single point with band energies (48 atoms, 30 k-points, bands at 4 k-points): 24 s on 16 vCPUs (Intel Xeon).", "Our DFT code, r²SCAN DFPT Γ-point phonons, permittivity and Born charges with their ground state (48 atoms, 12 k-points, further k-points of its own for the field's response): 5.9 min on 16 vCPUs (Intel Xeon).", "pydefect, finite-size charge corrections, 120 runs: 2 to 6 s each on 4 vCPUs, summing to 4.9 min.", "Our DFT code, r²SCAN DFPT permittivity and Born charges with their ground state (48 atoms, 12 k-points, further k-points of its own for the field's response): 34 s on 16 vCPUs (Intel Xeon).", "Our DFT code, RPA@r²SCAN dielectric matrix at one q-point with its ground state (48 atoms, 2 k-points, 3,996 empty bands, 100 eV screening cutoff): 5.7 min on 16 vCPUs (Intel Xeon).", "Our DFT code, DD-RSH-CAM single point (48 atoms, 6 k-points): 3.8 min on 32 vCPUs (Intel Xeon).", "Our DFT code, DD-RSH-CAM's screened stand-in single point with band energies (48 atoms, 6 k-points, bands at 3 k-points): 6.0 min on 32 vCPUs (Intel Xeon).", "Its runs, timed or not, include those on the perfect crystal, and any on an element, but not those behind its hull of competing phases."]}}